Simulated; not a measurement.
{"formula": "Li2V3Si3O10", "space_group": "C2/c", "property": "relaxed structure and formation energy", "method": {"name": "r²SCAN+U (U = 1 eV on V)", "program": "dft", "known_error": "On oxides and halides with a U in our tests, it missed measured formation enthalpies by 0.03 eV per atom and volumes by 1% on average. Its competing phases and elements may have used any of our builds. Put on one zero, their energies agreed within 0.13 meV per atom in nine of ten, but about one magnetic run in fifty ended in another state."}, "notes": ["A learned potential took the relaxation's first steps, and DFT finished it. No distortion of lower symmetry was looked for, except any that an order of spins or orbitals brings, so the crystal may be unstable against one.", "The hull is built from a list of measured and predicted phases of these elements, in the same method. Most of those were relaxed by a learned potential and then loosely by DFT, which in a few left the potential's cell as it was.", "The energies of the metals with a U, and of O₂, F₂ and Cl₂, each have a shift that is fitted to measured formation enthalpies.", "A label such as V1 counts that element's sites, in the structure's order.", "The formation energy is relative to bcc Li, V's fitted energy, diamond Si and O₂'s fitted energy.", "In our tests on oxides, the gap in r²SCAN with a U missed measured ones by 0.5 eV on average, and was about as often too wide as too narrow.", "r²SCAN+U can choose the wrong magnetic order, or give one to a crystal that really has none."], "caution": "Some of these results are doubtful; see the notes after them.", "structure": {"cell": {"a": 15.634, "b": 4.79, "c": 10.437, "beta": 92.67}, "sites": [["Li", "8f", 0.0575, 0.1957, 0.9753], ["V", "4c", 0.25, 0.25, 0], ["V", "8f", 0.1512, 0.2381, 0.7142], ["Si", "4e", 0, 0.1993, 0.25], ["Si", "8f", 0.1556, 0.3167, 0.4005], ["O", "8f", 0.0408, 0.017, 0.1385], ["O", "8f", 0.0706, 0.4296, 0.3125], ["O", "8f", 0.1481, 0.461, 0.5395], ["O", "8f", 0.1538, 0.018, 0.8956], ["O", "8f", 0.2354, 0.4748, 0.3351]], "relaxed_in": "r²SCAN+U (U = 1 eV on V)", "before_relaxation": {"source": "a calculated one from the Materials Project", "space_group": "C2/c", "cell": {"a": 15.831, "b": 4.866, "c": 10.617, "beta": 92.73}, "sites": [["Li", "8f", 0.058, 0.1927, 0.9759], ["V", "4c", 0.25, 0.25, 0], ["V", "8f", 0.1506, 0.238, 0.7133], ["Si", "4e", 0, 0.1993, 0.25], ["Si", "8f", 0.1553, 0.3166, 0.4004], ["O", "8f", 0.0406, 0.0195, 0.1387], ["O", "8f", 0.0705, 0.4282, 0.3125], ["O", "8f", 0.1476, 0.46, 0.5386], ["O", "8f", 0.1537, 0.0171, 0.8954], ["O", "8f", 0.2349, 0.4749, 0.3355]]}}, "values": {"formation_energy_eV_per_atom": -2.672, "energy_above_hull_meV_per_atom": 47, "band_gap_eV": 2.33, "gap_is_direct": false, "least_direct_gap_eV": 2.34, "density_g_per_cm3": 3.5, "volume_Å3_per_atom": 10.84, "magnetic_order": "ferrimagnetic", "kind_of_order_is_decided_in_this_method": false, "net_moment_μB_per_formula_unit": 3.0, "dimensions_of_bonding": 3, "is_polar": false, "nearest_neighbours_Å": {"Si–O": 1.6, "Li–O": 1.93, "V–O": 2.11}, "neighbours": {"Li": "5 O at 1.93 to 2.49 Å [distorted LiO₅ square pyramid]", "V1": "6 O (2 at 2.13, 2 at 2.16 and 2 at 2.17 Å) [VO₆ octahedron, angles 73 to 107°]", "V2": "6 O at 2.11 to 2.30 Å [VO₆ octahedron, angles 69 to 107°]", "Si1 and Si2": "4 O at 1.60 to 1.67 Å [SiO₄ tetrahedron, angles 97 to 118°]", "O1": "1 Si at 1.61 Å, 2 Li at 1.93 and 2.15 Å and 1 V at 2.23 Å", "O2": "2 Si at 1.67 Å (120° apart), 1 V at 2.30 Å and 1 Li at 2.49 Å", "O3": "1 Si at 1.62 Å, 2 V at 2.11 and 2.16 Å and 1 Li at 2.25 Å", "O4": "1 Si at 1.60 Å, 1 Li at 1.95 Å and 2 V at 2.13 and 2.17 Å", "O5": "1 Si at 1.64 Å and 3 V (1 at 2.13, 1 at 2.17 and 1 at 2.25 Å)"}, "shortest_distances_of_other_pairs_Å": {"Li–Li": 2.66, "V–Si": 2.72, "Si–Si": 2.89, "Li–Si": 2.92, "Li–V": 3.02, "V–V": 3.29}, "lowest_mixture_of_other_formulas": [{"formula": "V2SiO4", "space_group": "Fd-3m", "share_of_atoms": 0.583, "formation_energy_eV_per_atom": -2.609, "structure_is_from": "the Materials Project"}, {"formula": "Li2Si2O5", "space_group": "Ccc2", "share_of_atoms": 0.25, "formation_energy_eV_per_atom": -2.916, "structure_is_from": "the Materials Project"}, {"formula": "Li2SiO3", "space_group": "Cmc2_1", "share_of_atoms": 0.167, "formation_energy_eV_per_atom": -2.808, "structure_is_from": "the Materials Project"}], "energy_above_that_mixture_meV_per_atom": 47}, "notes_on_the_results": {"notes": ["Through its 5 O, Li shares edges with 1 Li, 2 V and 1 Si, and corners with 3 V and 4 Si. Through its 6 O, V1 shares edges with 2 Li, 2 V and 2 Si, and corners with 4 V (V–O–V 115 to 120°) and 2 Si. Through its 6 O, V2 shares edges with 1 Li, 1 V and 1 Si, and corners with 3 Li, 4 V (V–O–V 115 to 129°) and 5 Si. Through its 4 O, Si1 shares corners with 6 Li, 4 V and 2 Si (Si–O–Si 120°). Through its 4 O, Si2 shares edges with 1 Li and 2 V, and corners with 1 Li, 4 V and 1 Si (Si–O–Si 120°).", "No other structure of this formula was found to lie lower.", "The magnetic order is undecided, since the lowest states are too close to rank with confidence.", "The gap depends on the order: in r²SCAN+U and on the same k-points, another state, with opposed spins and no net moment, has a gap that is 0.10 eV wider.", "Occupations of the d shells' natural orbitals, out of 1 for each spin, with U = 1 eV on V: V1, majority 0.99 × 2, 0.97, 0.14 × 2 and minority 0.13, 0.12, 0.04 × 2, 0.03; V2, majority 0.99 × 3, 0.13, 0.12 and minority 0.12, 0.10, 0.04, 0.03 × 2.", "The band gap is indirect, from the zone-boundary point k = (1, 0, 0) to Γ. Both edges of the gap belong to the majority spin. The least direct gap within one spin lies at Γ. Here k is in the reciprocal axes of the conventional cell."]}, "run_times": {"relaxation_and_ground_state": ["The learned potential PET-OMat, first guess at the structure, which DFT may not use (36 atoms): 17 s on 4 vCPUs (AMD EPYC).", "r²SCAN+U single point (36 atoms, 30 k-points, spin-polarised): 21 s on 4 vCPUs (AMD EPYC).", "r²SCAN+U single point, 3 runs (spin-polarised): from 21 s (36 atoms, 108 k-points) to 66 s (72 atoms, 60 k-points) on 16 vCPUs (AMD EPYC), summing to 1.9 min.", "r²SCAN+U relaxation, 2 runs (spin-polarised): 23 s (36 atoms, 30 k-points, 7 steps) and 38 s (72 atoms, 16 k-points, 5 steps) on 16 vCPUs (AMD EPYC).", "r²SCAN+U single point (36 atoms, 30 k-points, light settings): 25 s on 4 vCPUs (Intel Xeon).", "r²SCAN+U single point, 23 runs (spin-polarised): from 9 s (36 atoms, 30 k-points, light settings) to 48 s (72 atoms, 18 k-points, light settings) on 16 vCPUs (Intel Xeon), summing to 8.2 min.", "r²SCAN+U relaxation (36 atoms, 30 k-points, spin-polarised, 6 steps): 36 s on 16 vCPUs (Intel Xeon).", "r²SCAN+U single point with band energies, 2 runs (36 atoms, 120 k-points, spin-polarised): 26 s (bands at 10 k-points) and 46 s (bands at 62 k-points) on 16 vCPUs (Intel Xeon).", "Together these used 3.5 vCPU-hours."]}}